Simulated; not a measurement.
{"formula": "BaAg2Au", "space_group": "R-3m", "property": "Bader charges", "method": {"name": "r²SCAN, with Bader's analysis of the density", "program": "our DFT code", "known_error": "In our tests on over 100 crystals, our DFT code's and VASP's mean charges of an element differed by 0.01 e in the median, and by about 0.3 e at most, in perchlorates, where our DFT code's match a calculation with all the electrons."}, "notes": ["A Bader charge is not an oxidation state: in a salt it's usually smaller, and in an alloy it also counts how the atoms share the space.", "Our own script averages the atoms' charges, and gives any maximum of the density on a bond between two like atoms of a non-metal or metalloid to those atoms.", "Electrons between the atoms, as in an electride, count as an atom's unless the density has a maximum there.", "The values leave out spin–orbit coupling."], "values": {"mean_charges_e": {"Ba": 1.31, "Ag": -0.31, "Au": -0.69}, "mean_basin_volumes_Å3": {"Ba": 29.5, "Ag": 24.6, "Au": 28.9}}, "structure": {"cell": {"a": 4.764, "c": 16.418}, "sites": [["Ba", "3a", 0, 0, 0], ["Ag", "6c", 0, 0, 0.1999], ["Au", "3b", 0, 0, 0.5]], "relaxed_in": "r²SCAN", "starting_structure": "a calculated one from the Alexandria database"}, "ground_state": {"method": "r²SCAN", "program": "our DFT code", "energy_above_hull_meV_per_atom": 108, "magnetic_order": "none"}, "run_times": {"this_property": ["Our DFT code, r²SCAN single point with Bader charges (4 atoms, 1,960 k-points): 34 s on 4 vCPUs (Intel Xeon)."]}}